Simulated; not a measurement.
{"formula": "CaSeBr", "space_group": "C2/m", "property": "spin–orbit splittings at the band edges", "method": {"name": "r²SCAN with spin–orbit coupling", "program": "dft", "known_error": "In our tests on 11 semiconductors with no atom heavier than tellurium, r²SCAN's split-off energies were typically 5% under the measured ones (in Carrier and Wei, arXiv:cond-mat/0403409), while its gaps are usually too narrow, and its spin splittings have had only one test against measurement (Sakano et al., arXiv:1205.3005)."}, "notes": ["The bands, and so the gap, were made self-consistent with spin–orbit coupling, with no atom moved.", "The crystal has an inversion, which with time reversal keeps every level twofold, so no band's spins are split.", "Coordinates of k are in the reciprocal axes of the conventional cell.", "The remaining notes are on the crystal's structure and ground state.", "The gap in r²SCAN+rVV10 is typically 20 to 30% too narrow, by our tests."], "values": {"r²SCAN_gap_without_the_coupling_eV": 1.17, "r²SCAN_gap_with_the_coupling_eV": 1.15, "valence_top_at": "zone-boundary point k = (0, 1, 0)", "conduction_bottom_at": "near k = (0.5, 0, 0)", "valence_spin_splitting_meV": 0, "valence_spin_splitting_coefficient_α_eV_Å": 0, "conduction_spin_splitting_meV": 0, "conduction_spin_splitting_coefficient_α_eV_Å": 0}, "structure": {"cell": {"a": 7.079, "b": 13.723, "c": 4.123, "beta": 125.66}, "sites": [["Ca", "4g", 0, 0.1378, 0], ["Se", "4i", 0.2092, 0, 0.7298], ["Br", "4h", 0, 0.2894, 0.5]], "relaxed_in": "r²SCAN+rVV10", "starting_structure": "a calculated one from the Alexandria database"}, "ground_state": {"method": "r²SCAN+rVV10", "program": "dft", "energy_above_hull_meV_per_atom": 31, "magnetic_order": "none"}, "notes_on_the_results": {"notes": ["Without the coupling, neither edge is a threefold level that lies clear of the other bands, so no split-off energy is given."]}, "run_times": {"this_property": ["r²SCAN single point, 2 runs (6 atoms): 8 s (60 k-points) and 17 s (240 k-points) on 4 vCPUs (Intel Xeon).", "r²SCAN single point with band energies, 2 runs (6 atoms, 60 k-points): 8 s (bands at 16 k-points) and 19 s (bands at 123 k-points) on 4 vCPUs (Intel Xeon).", "r²SCAN+SOC single point with band energies (6 atoms, 60 k-points, with a search for the band edges over many further k-points): 12 s on 16 vCPUs (Intel Xeon).", "Together these used 6.7 vCPU-minutes."]}}